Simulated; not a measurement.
{"formula": "Nb4ZnGa", "space_group": "P4/mcc", "property": "optical response and colour of a metal", "method": {"name": "r²SCAN", "program": "dft", "known_error": "In our tests on 21 metals, its reflectance near 633 nm missed the measured one by 4 percentage points in the median, but by 19 to 28 in copper, TiN and AuAl₂, and in an earlier test by 38 in VN."}, "notes": ["The spectrum is that of independent particles, without local fields or spin–orbit coupling. The free electrons' damping isn't calculated, but taken as 0.1 eV. The transitions between bands are smeared by 0.1 eV, and their lifetimes, which would smooth peaks and dips, are left out.", "A reflectance is a flat surface's at normal incidence, and the colour is that of its mirror reflection in daylight. They and ε are means over polarisations. The film is free-standing and has that mean ε, and the sunlight is AM1.5G. The sphere is far smaller than the wavelength, and a value for a range is a mean over photon energy.", "The lowest plasmon is taken as the first energy at which ε₁ rises through zero with an ε₂ under 2, or under 5 if that zero is sharp. The strongest peak of energy loss can lie far higher. Over 8 eV ε₁ often grazes zero, so the plasmon can be many eV wide, and another zero could have counted. Its energy hasn't been tested against measurement."], "structure": {"cell": {"a": 6.271, "c": 5.151}, "sites": [["Nb", "8m", 0.1522, 0.3441, 0], ["Zn", "2a", 0, 0, 0.25], ["Ga", "2c", 0.5, 0.5, 0.25]], "relaxed_in": "r²SCAN", "starting_structure": "a calculated one from the Alexandria database"}, "values": {"unscreened_plasma_energy_of_free_electrons_eV": 3.52, "least_unscreened_plasma_energy_over_polarisations_eV": 3.06, "polarisation_of_plasmon_and_onset": "along c", "lowest_plasmon_eV": 18.6, "interband_onset_eV": null, "reflectance_percent": {"450 nm": 55, "550 nm": 56, "633 nm": 58, "650 nm": 58}, "permittivity_at_633_nm": {"ε1": 0.69, "ε2": 26}, "interband_ε2": {"0.5 eV": 65, "0.75 eV": 41, "1 eV": 39, "1.25 eV": 37, "1.5 eV": 31, "2 eV": 26, "3 eV": 16, "5 eV": 9.8}, "colour_CIELAB": {"L*": 80, "a*": 2, "b*": 1, "C*": 2}, "sunlight_absorbed_by_an_opaque_piece_percent": 40, "daylight_through_a_10_nm_film_percent": 19, "width_of_hyperbolic_range_eV": 0.0, "absorption_of_a_small_sphere_in_water_um2_per_um3": {"400 to 700 nm": 13, "700 to 1350 nm": 4.0}, "mean_interband_ε2_from_800_to_2500_nm": 40}, "ground_state": {"method": "r²SCAN", "program": "dft", "energy_above_hull_meV_per_atom": 75, "magnetic_order": "none"}, "notes_on_the_results": {"notes": ["The free electrons' plasma energy is 3.52 eV (3.1 across c and 4.3 along c). The plasmon is given for light polarised along c, where the crystal conducts best. That polarisation's ε₁ first rises through zero at 2.43 eV, but with an ε₂ of 15 that is too damped to count as a plasmon. The lowest zero that is sharp, or has little loss, is the plasmon at 18.60 eV.", "For light polarised along c, the ε₂ of the transitions between bands is already over 1 at 0.3 eV, the lowest energy that is looked at, so no onset is given. A clear window, in which it stays under 1 just above the plasmon, is looked for only where the plasmon lies under 5 eV.", "At 633 nm, by axis, ε is 3.7 + 29i across c and −5.3 + 22i along c. Depending on the polarisation, it reflects 57% across c and 60% along c, a contrast of 3 points.", "The absorption of a small sphere of it in water has no strong, clear peak between 0.5 and 5 eV, but rises to 49 μm² per μm³ by 5 eV. The sphere's plasmon needs ε₁ near −3.5 and a small ε₂.", "From 0.70 eV to 2.43 eV, ε₁ is negative for one polarisation and positive for another, and that is the widest of several such stretches. But to count as hyperbolic it has to be larger in size than ε₂ in both, and no such range is 0.05 eV wide. Within that stretch it comes nearest at 1.21 eV, where ε is 14 + 39i across c and −14 + 39i along c."]}, "run_times": {"this_property": ["r²SCAN single point with independent-particle optics (12 atoms, 300 k-points, 150-point k-mesh for the optics, 181 bands, k·p interpolation between the k-points): 66 s on 4 vCPUs (AMD EPYC)."]}}